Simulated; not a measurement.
{"reaction": "Lu(NEt2)3 → Lu(NHEt)(NEt2)2 + C2H4", "what": "Loss of an alkene from NEt2 in tris(diethylamido)lutetium, in the gas", "ligands": {"NEt2": "diethylamido", "NHEt": "ethylamido"}, "about": "Each species is calculated as one uncharged molecule in vacuum, in its lowest form found, whatever its form in a real solid, liquid or vapour. Molecules are chosen to fill series, and some have never been made.", "series": ["Loss of an alkene from NEt2 in M(NEt2)3, in the gas", "Loss of an alkene from X in LuX3, in the gas"], "method": {"program": "The DFT code, in Gaussian basis sets, with all electrons and scalar relativity (X2C).", "structures": "Shapes, conformers and spins were searched with the learned potential OrbMol-v2. The lowest few of each spin were then relaxed in PBE0-D3(BJ), which also gave the harmonic vibrations. That used x2c-TZVPPall on C and H, and the energies' basis on other atoms.", "energies": "Single points on those structures, each with a search for lower electronic states, in x2c-TZVPPall (quadruple zeta from K on) with added diffuse functions, and with no counterpoise correction. Open shells are unrestricted, and so is a singlet where that lowers it. Each species has the spin that is lowest in ωB97M-V, which is the main method. ωB97M(2) is a double hybrid.", "thermal_terms": "An ideal gas at 1 bar, of rigid rotors with PBE0-D3(BJ)'s unscaled harmonic vibrations. The entropy of modes under about 100 cm⁻¹ is damped by Grimme's formula. Only one conformer counts, so entropies and free energies of floppy molecules are rough. All the methods share these terms, and the spin–orbit shift.", "charges_and_bond_orders": "Intrinsic charges and spin populations come from the DFT code's own form of intrinsic atomic orbitals, and bond orders are Wiberg–Mayer indices in similar orbitals.", "spin_orbit_coupling": "Its shift is that of self-consistent two-component PBE0, in a triple-zeta basis with spin–orbit core potentials on heavy atoms. A light degenerate radical has its first-order lowering instead, and a free F, Cl or Br atom has its hydride's shift plus that lowering (an atom's from the DFT code's built-in PBE atom)."}, "check_against_measurements": "This kind of step is unchecked, as the check had no such case. On 16 measured enthalpies of reductive elimination (of H2, CH4, SiH4 or a halogen, mostly from groups 13 and 14), ωB97M-V is off by a mean of 11 kJ/mol (3.7%), and passes the marks that were set beforehand.", "check_of_the_search": "Of 139 random reactions that were searched again, with 2.5 times the effort and other random starts, 0 of 263 species and 2 of 32 saddles came out over 4 kJ/mol lower. The largest fall in a barrier was 41 kJ/mol (13%). The reaction enthalpies moved by a mean of 0.1 kJ/mol (0.04%). That leaves out 1 whose repeat hadn't ended.", "products_less_reactants": {"enthalpy_at_298_K_kJ_per_mol": {"ωB97M-V": 83.4, "PBE0-D3(BJ)": 97.7, "r²SCAN-D4": 89.8, "ωB97M(2)": 86.3}, "agreement": "The 4 values agree on its sign. They span 14 kJ/mol, or 17% of ωB97M-V's.", "its_parts_kJ_per_mol": {"ωB97M-V electronic energy": 92.5, "spin–orbit shift": 0.0, "PBE0-D3(BJ) zero-point energy": -13.0, "heating to 298 K": 4.0}, "PBE0-D3(BJ)_entropy_at_298_K_J_per_mol_K": 180, "ωB97M-V_Gibbs_energy_at_1_bar_kJ_per_mol": {"298 K": 30, "500 K": -7, "700 K": -43}, "D3(BJ)_dispersion's_part_of_PBE0's_value_kJ_per_mol": 20.7}, "barrier": {"path": "One step, in the reactant's spin, in which a hydrogen moves from the alkyl group's second carbon to the ligand's donor atom, whose bond to that group breaks. No other mechanism was searched, and one may be faster.", "no_result": "The learned potential OrbMol-v2 found a saddle point, but neither PBE0-D3(BJ) nor ωB97M-V gave one from it that joins these reactants and products. That doesn't show that there is none."}, "species": [{"species": "Lu(NEt2)3", "name": "tris(diethylamido)lutetium", "formula": "C12H30LuN3", "spin": "singlet", "starts_relaxed": {"by the learned potential": 52, "by DFT, until clearly higher": 2}, "in_PBE0-D3(BJ)": {"bonds_to_the_centre": [{"ligand": "NEt2", "count": 3, "distances_Å": {"Lu–N": 2.134}, "bond_order": 0.83, "relaxed_force_constant_N_per_m": 215, "ligand's_intrinsic_charge_e": -0.37}], "angles_degrees": {"N–Lu–N": [109, 115, 116]}, "centre's_charge_e": {"intrinsic": 1.1, "Bader": 2.06}, "dipole_moment_D": 3.36, "highest_filled_level_eV": -5.18, "orbital_gap_eV": 4.41, "zero_point_energy_kJ_per_mol": 1080.7, "entropy_at_298_K_J_per_mol_K": 682, "strongest_harmonic_infrared_bands_[cm⁻¹,km/mol]": [[1195, 259], [1226, 195], [2920, 204], [2927, 714], [2936, 205]], "atoms_Å": "Lu 0.000 0.000 0.000; C 2.446 -0.581 -1.349; C 2.913 0.526 -0.413; N 1.813 1.075 0.333; C 2.224 2.176 1.156; C 1.073 2.757 1.952; H 3.264 -0.990 -1.944; H 2.019 -1.431 -0.795; H 1.712 -0.200 -2.079; H 3.414 1.301 -1.019; H 3.698 0.113 0.247; H 3.020 1.865 1.856; H 2.675 2.977 0.542; H 0.647 2.008 2.625; H 0.273 3.106 1.295; H 1.404 3.601 2.561; C -0.963 2.541 -1.635; C -1.978 2.379 -0.516; N -1.790 1.131 0.179; C -2.889 0.794 1.052; C -2.991 1.651 2.308; H -1.093 3.485 -2.167; H 0.063 2.529 -1.248; H -1.073 1.736 -2.372; H -2.993 2.427 -0.946; H -1.899 3.254 0.151; H -2.782 -0.253 1.360; H -3.846 0.858 0.504; H -2.076 1.568 2.900; H -3.832 1.335 2.931; H -3.136 2.705 2.064; C -1.432 -2.311 -0.921; C -1.025 -2.765 0.475; N -0.182 -1.795 1.122; C 0.320 -2.276 2.379; C 1.126 -1.225 3.114; H -2.056 -3.049 -1.424; H -0.548 -2.179 -1.566; H -2.018 -1.380 -0.899; H -1.941 -2.969 1.057; H -0.510 -3.738 0.382; H 0.944 -3.175 2.234; H -0.513 -2.602 3.027; H 1.955 -0.866 2.501; H 1.533 -1.623 4.046; H 0.500 -0.364 3.363"}}, {"species": "Lu(NHEt)(NEt2)2", "name": "bis(diethylamido)(ethylamido)lutetium", "formula": "C10H26LuN3", "spin": "singlet", "starts_relaxed": {"by the learned potential": 48, "by DFT, until clearly higher": 2}, "in_PBE0-D3(BJ)": {"bonds_to_the_centre": [{"ligand": "NHEt", "count": 1, "distances_Å": {"Lu–N": 2.123}, "bond_order": 0.95, "relaxed_force_constant_N_per_m": 226, "ligand's_intrinsic_charge_e": -0.4}, {"ligand": "NEt2", "count": 1, "distances_Å": {"Lu–N": 2.117}, "bond_order": 0.91, "relaxed_force_constant_N_per_m": 228, "ligand's_intrinsic_charge_e": -0.38}, {"ligand": "NEt2", "count": 1, "distances_Å": {"Lu–N": 2.129}, "bond_order": 0.81, "relaxed_force_constant_N_per_m": 221, "ligand's_intrinsic_charge_e": -0.37}], "angles_degrees": {"N–Lu–N": [116, 119]}, "centre's_charge_e": {"intrinsic": 1.15, "Bader": 2.07}, "dipole_moment_D": 1.73, "highest_filled_level_eV": -5.42, "orbital_gap_eV": 4.64, "zero_point_energy_kJ_per_mol": 933.5, "entropy_at_298_K_J_per_mol_K": 643, "strongest_harmonic_infrared_bands_[cm⁻¹,km/mol]": [[1237, 178], [2923, 174], [2927, 241], [2939, 202], [2958, 180]], "atoms_Å": "Lu 0.000 0.000 0.000; C -0.354 0.064 -3.478; C 0.065 1.429 -2.968; N 0.049 1.482 -1.519; H -1.382 -0.160 -3.179; H -0.304 0.016 -4.568; H 0.288 -0.724 -3.074; H -0.612 2.181 -3.398; H 1.063 1.659 -3.371; H 0.169 2.446 -1.227; C 1.700 2.843 2.230; C 0.369 2.116 2.077; N 0.460 0.677 1.953; C 0.896 0.036 3.167; C 0.726 -1.469 3.110; H 1.552 3.925 2.277; H 2.216 2.540 3.143; H 2.355 2.622 1.384; H -0.283 2.388 2.924; H -0.137 2.521 1.185; H 0.323 0.428 4.025; H 1.950 0.259 3.392; H -0.328 -1.737 2.991; H 1.272 -1.898 2.266; H 1.090 -1.939 4.025; C 2.770 -1.846 -0.891; C 1.558 -2.757 -0.892; N 0.383 -2.029 -0.521; C -0.812 -2.820 -0.495; C -2.008 -1.955 -0.112; H 3.680 -2.378 -1.174; H 2.636 -1.021 -1.598; H 2.933 -1.422 0.106; H 1.740 -3.603 -0.205; H 1.449 -3.211 -1.894; H -0.744 -3.654 0.226; H -1.023 -3.285 -1.474; H -2.939 -2.520 -0.078; H -2.179 -1.154 -0.849; H -1.891 -1.524 0.897"}}, {"species": "C2H4", "name": "ethylene", "formula": "C2H4", "smiles": "C=C", "spin": "singlet"}], "run_times": ["search over shapes, conformers and spins, with the learned potential OrbMol-v2, 3 runs (6 to 46 atoms): 14 to 452 s each on 4 vCPUs (AMD EPYC, Intel Xeon).", "PBE0-D3(BJ) relaxations and vibrations, in the DFT code, 2 runs (40 to 46 atoms): 1,087 to 1,466 s each on 16 vCPUs (AMD EPYC).", "single points in four functionals, with PBE0's charges and bond orders, in the DFT code, 2 runs (40 to 46 atoms): 371 to 523 s each on 16 vCPUs (AMD EPYC).", "PBE0-D3(BJ) relaxations and vibrations, in the DFT code (6 atoms): 10 s on 4 vCPUs (AMD EPYC).", "single points in four functionals, with PBE0's charges and bond orders, in the DFT code (6 atoms): 17 s on 4 vCPUs (AMD EPYC).", "PBE0 single points without and with spin–orbit coupling, in the DFT code, 2 runs (40 to 46 atoms): 49 to 68 s each on 16 vCPUs (AMD EPYC).", "PBE0 single points without and with spin–orbit coupling, in the DFT code (6 atoms): 3 s on 4 vCPUs (AMD EPYC).", "search for the saddle point, with the learned potential OrbMol-v2 (46 atoms): 2,084 s on 4 vCPUs (Intel Xeon).", "PBE0-D3(BJ) saddle search and vibrations, in the DFT code (46 atoms): 2,286 s on 16 vCPUs (AMD EPYC).", "ωB97M-V saddle search, relaxations and vibrations, in the DFT code (46 atoms): 154 s on one H200."]}